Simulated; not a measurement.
{"formula": "Y5Au2In", "space_group": "I4/mcm", "property": "magnetic ground state among collinear orders", "method": {"name": "r²SCAN", "program": "dft", "known_error": "On metals with no moment on V to Ni or in an f shell in our tests, it told rightly whether a magnet has a net moment or is an antiferromagnet in 4 of 7, gave moments to 7 of 18 that have no magnetic order, and made weak magnets' moments several times too large. Its competing phases and elements may have used any of our builds. Put on one zero, their energies agreed within 0.13 meV per atom in nine of ten, but about one magnetic run in fifty ended in another state."}, "notes": ["The moments are spins alone, and a site's is that within a sphere whose radius is about 0.4 of its atom's shortest bond.", "A label such as Y2 counts that element's sites, in the structure's order.", "The values with spin–orbit coupling rest on a further run, with no atom moved and the spins started along c. All the others leave it out.", "The polarisation is averaged over about 0.1 eV."], "caution": "Some of these results are doubtful; see the notes after them.", "values": {"magnetic_order": "ferromagnetic", "kind_of_order_is_decided_in_this_method": false, "net_moment_μB_per_formula_unit": 0.59, "magnetisation_T": 0.032, "site_moments_μB": {"Y2": 0.04}, "spin_polarisation_at_fermi_level_percent": 1, "with_spin_orbit": {"net_spin_moment_μB_per_formula_unit": 0.79}, "without_it_on_the_same_k_points": {"net_spin_moment_μB_per_formula_unit": 0.77}, "list_of_orders": [{"order": "parallel spins", "energy_meV_per_magnetic_atom": 0}, {"order": "no moments", "energy_meV_per_magnetic_atom": 6.1}]}, "structure": {"cell": {"a": 8.054, "c": 13.293}, "sites": [["Y", "4c", 0, 0, 0], ["Y", "16l", 0.16, 0.66, 0.1407], ["Au", "8h", 0.3661, 0.8661, 0], ["In", "4a", 0, 0, 0.25]], "relaxed_in": "r²SCAN", "starting_structure": "a calculated one from the Alexandria database"}, "ground_state": {"method": "r²SCAN", "program": "dft", "energy_above_hull_meV_per_atom": 27}, "notes_on_the_results": {"notes": ["By their coarse meshes of k-points, the list's energies can be several meV off.", "The magnetic order is undecided, since a rougher run with opposed spins, which are slight within the atomic spheres, ended near or below parallel spins and wasn't followed up. The values are for the lowest of the other states. DFT often gives a metal weak moments that the real one lacks, so this one's may not be real.", "No state is clearly lower than this one, of those found from seven collinear starts. The list's distances and energies, per magnetic atom, are from rougher runs with fewer k-points, on the structure relaxed from parallel spins. With the full k-points, and relaxed only where that promised a gain, the best other state lies 4.3 meV per magnetic atom higher. Most of the moment lies outside the spheres of the atoms that count as magnetic, so these energies aren't couplings between those atoms' spins. One rougher run, whose opposed spins are slight within the atomic spheres, ended 0.6 meV per magnetic atom below parallel spins, and isn't counted among the other states. So parallel spins may lead by less or not at all. The atoms that count as magnetic here are 4/5 of the Y."]}}